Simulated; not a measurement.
{"material": "Y(0001) on NbB(010) (CrB structure)", "family": "metal films on borides", "design": {"metal": "Y(0001)", "substrate": "NbB(010)"}, "interface": "Y(0001) on NbB(010) (CrB structure)", "metal_structure": "hcp", "model": "A clean film on a clean face, at 0 K. It is strained to a common cell with at least six of its atoms to a layer, and never to a smaller one or a multiple of that, even where the two lattices match, so it usually meets the face at many different sites. The work of adhesion is the work to part them, or twice the metal's surface energy if that is less. The contact angle follows from it by the Young–Dupré equation.", "method": "r²SCAN+rVV10 with PAW at 450 eV, in the DFT code. The learned potential PET-MAD searched for the face's reconstruction and the film's placing, and DFT relaxed the lowest that it found, with the ceramic's lower half held and the film's outer layers rigid. There is no dipole correction. Each material's crystal and surface energy, and an insulator's band edges, were calculated once beforehand, and aren't among this design's timed runs.", "check_against_measurements": {"summary": "The work of adhesion was compared with published wetting, mostly read at second hand (Samsonov 1973, Passerone 2006 and 2007, and others). Nearly all is of liquid drops, whose works were divided by 0.78, the median ratio of the liquids' measured tensions to the calculated surface energies. On 18 pairs, changes were 1.21 J/m² off, against 1.36 for predicting none. All 18 were calculated to wet fully, though 13 were measured at over 90°, perhaps on oxidised faces. Each value is then twice the metal's surface energy, whatever the substrate. With one disputed pair, Cu on TiB₂, the method is no better than predicting no change. The height is unchecked. Those pairs are all on TiB₂, ZrB₂ and HfB₂, so the other borides are unchecked, as are films of Sb, Bi and compounds.", "properties": {"work of adhesion": {"bar": "missed, with an error in a change of 1.21 J/m² where at most 0.45 was allowed, and 55% of signs right where 80% were needed", "least_change_taken_as_resolved": "1.3 J/m²"}}}, "caution": "Some of these results are doubtful; see the notes after them.", "work_of_adhesion_J_per_m2": 2.42, "work_to_part_J_per_m2": 3.32, "work_to_part_before_sides_relax_J_per_m2": 3.9, "work_to_part_by_PET_MAD_J_per_m2": 3.0, "given_back_as_sides_relax_J_per_m2": {"film": 0.56, "ceramic": 0.03}, "contact_angle_degrees": 0, "metal_surface_energy_J_per_m2": 1.21, "ceramic_surface_energy_mean_of_both_faces_J_per_m2": 3.72, "first_layer_above_highest_ceramic_atom_angstrom": 2.25, "first_layer_to_nearest_ceramic_atom": {"Y–Nb": {"least_angstrom": 3.05, "mean_angstrom": 3.1, "film_atoms": 9, "film_atoms_near_the_least": 9, "near_means_within_angstrom": 0.35}, "Y–B": {"least_angstrom": 2.99, "mean_angstrom": 3.02, "film_atoms": 9, "film_atoms_near_the_least": 9, "near_means_within_angstrom": 0.35}}, "in_the_top_angstrom_of_a_cell_of_the_bare_face": "1 Nb and 1 B", "area_angstrom2": 104.2, "film_principal_strains": [-0.0021, -0.0039], "angle_as_laid_between_film_shortest_in_plane_bond_and_face_shortest_repeat_degrees": 30.0, "k_mesh": [4, 2, 1], "crystals": ["NbB is indexed in Cmcm, with a = 3.293 Å, b = 8.729 Å, c = 3.163 Å, as DFT relaxed it. It started from the Crystallography Open Database's entry 1511254, which PET-MAD relaxed first."], "structure_relaxed_by_PET_MAD": {"cell_angstrom": [[0.0, -6.326, 0.0], [16.465, -3.163, 0.0], [0.0, 0.0, 28.996]], "elements": ["Nb", "Nb", "Nb", "Nb", "Nb", "Nb", "Nb", "Nb", "Nb", "Nb", "B", "B", "B", "B", "B", "B", "B", "B", "B", "B", "B", "B", "B", "B", "B", "B", "B", "B", "B", "B", "Nb", "Nb", "Nb", "Nb", "Nb", "Nb", "Nb", "Nb", "Nb", "Nb", "Nb", "Nb", "Nb", "Nb", "Nb", "Nb", "Nb", "Nb", "Nb", "Nb", "B", "B", "B", "B", "B", "B", "B", "B", "B", "B", "B", "B", "B", "B", "B", "B", "B", "B", "B", "B", "Nb", "Nb", "Nb", "Nb", "Nb", "Nb", "Nb", "Nb", "Nb", "Nb", "Y", "Y", "Y", "Y", "Y", "Y", "Y", "Y", "Y", "Y", "Y", "Y", "Y", "Y", "Y", "Y", "Y", "Y", "Y", "Y", "Y", "Y", "Y", "Y", "Y", "Y", "Y", "Y", "Y", "Y", "Y", "Y", "Y", "Y", "Y", "Y"], "positions_angstrom": [[13.172, -3.955, 5.5], [9.879, -3.955, 5.5], [6.586, -3.955, 5.5], [3.293, -3.955, 5.5], [13.172, -7.118, 5.5], [9.879, -7.118, 5.5], [6.586, -7.118, 5.5], [3.293, -0.792, 5.5], [0.0, -0.792, 5.5], [0.0, -3.955, 5.5], [11.526, -5.536, 6.255], [8.233, -5.536, 6.255], [4.94, -5.536, 6.255], [1.646, -5.536, 6.255], [11.526, -2.373, 6.255], [8.233, -2.373, 6.255], [4.94, -2.373, 6.255], [1.646, -2.373, 6.255], [14.819, -5.536, 6.255], [14.819, -8.698, 6.255], [11.526, -3.954, 7.205], [8.233, -3.954, 7.205], [4.94, -3.954, 7.205], [1.647, -3.954, 7.205], [11.526, -7.117, 7.205], [8.233, -7.117, 7.205], [4.94, -7.117, 7.205], [1.647, -0.791, 7.205], [14.819, -3.954, 7.205], [14.819, -7.117, 7.205], [13.172, -5.535, 7.985], [9.879, -5.535, 7.985], [6.586, -5.535, 7.985], [3.293, -5.535, 7.985], [13.172, -8.698, 7.985], [9.879, -2.372, 7.985], [6.586, -2.372, 7.985], [3.293, -2.372, 7.985], [0.0, -2.372, 7.985], [0.0, -5.535, 7.985], [11.536, -3.952, 9.802], [8.225, -3.952, 9.802], [4.938, -3.952, 9.835], [1.646, -3.952, 9.849], [11.527, -7.114, 9.827], [8.233, -7.115, 9.827], [4.943, -7.115, 9.842], [1.65, -0.789, 9.849], [14.823, -3.952, 9.835], [14.818, -7.115, 9.842], [13.17, -5.534, 10.606], [9.88, -5.534, 10.568], [6.592, -5.535, 10.606], [3.3, -5.535, 10.631], [13.168, -8.698, 10.607], [9.88, -2.374, 10.57], [6.593, -2.372, 10.607], [3.302, -2.371, 10.632], [-0.005, -2.371, 10.632], [-0.006, -5.534, 10.632], [13.157, -3.956, 11.577], [9.881, -3.954, 11.507], [6.604, -3.956, 11.575], [3.305, -3.954, 11.616], [13.159, -7.117, 11.602], [9.88, -7.122, 11.589], [6.602, -7.119, 11.603], [3.306, -0.791, 11.622], [-0.01, -0.791, 11.618], [-0.012, -3.954, 11.621], [11.5, -5.539, 12.329], [8.262, -5.539, 12.331], [4.97, -5.531, 12.377], [1.649, -5.533, 12.383], [11.506, -2.373, 12.335], [8.257, -2.376, 12.336], [4.967, -2.375, 12.378], [1.648, -2.37, 12.383], [14.792, -5.531, 12.377], [14.796, -8.699, 12.378], [7.236, -10.312, 14.748], [6.437, -7.138, 14.672], [3.686, -10.303, 14.693], [12.518, -10.307, 14.741], [9.88, -7.233, 14.67], [16.074, -10.302, 14.688], [13.322, -13.461, 14.68], [19.492, -10.301, 14.669], [16.731, -13.464, 14.674], [9.861, -11.423, 17.625], [8.037, -8.255, 17.814], [6.107, -11.482, 17.827], [13.611, -11.486, 17.832], [11.684, -8.257, 17.815], [17.268, -11.513, 17.826], [15.288, -8.339, 17.804], [4.429, -8.339, 17.809], [18.913, -14.676, 17.821], [8.029, -10.425, 20.654], [6.199, -7.262, 20.654], [4.37, -10.425, 20.654], [11.688, -10.425, 20.654], [9.858, -7.262, 20.654], [15.347, -10.425, 20.654], [13.517, -13.588, 20.654], [19.006, -10.425, 20.654], [17.176, -13.588, 20.654], [9.858, -11.479, 23.496], [8.029, -8.316, 23.496], [6.199, -11.479, 23.496], [13.517, -11.479, 23.496], [11.688, -8.316, 23.496], [17.176, -11.479, 23.496], [15.347, -8.316, 23.496], [4.37, -8.316, 23.496], [19.006, -14.642, 23.496]]}, "structure_relaxed_by_DFT": {"cell_angstrom": [[0.0, -6.326, 0.0], [16.465, -3.163, 0.0], [0.0, 0.0, 28.996]], "elements": ["Nb", "Nb", "Nb", "Nb", "Nb", "Nb", "Nb", "Nb", "Nb", "Nb", "B", "B", "B", "B", "B", "B", "B", "B", "B", "B", "B", "B", "B", "B", "B", "B", "B", "B", "B", "B", "Nb", "Nb", "Nb", "Nb", "Nb", "Nb", "Nb", "Nb", "Nb", "Nb", "Nb", "Nb", "Nb", "Nb", "Nb", "Nb", "Nb", "Nb", "Nb", "Nb", "B", "B", "B", "B", "B", "B", "B", "B", "B", "B", "B", "B", "B", "B", "B", "B", "B", "B", "B", "B", "Nb", "Nb", "Nb", "Nb", "Nb", "Nb", "Nb", "Nb", "Nb", "Nb", "Y", "Y", "Y", "Y", "Y", "Y", "Y", "Y", "Y", "Y", "Y", "Y", "Y", "Y", "Y", "Y", "Y", "Y", "Y", "Y", "Y", "Y", "Y", "Y", "Y", "Y", "Y", "Y", "Y", "Y", "Y", "Y", "Y", "Y", "Y", "Y"], "positions_angstrom": [[13.172, -3.955, 5.5], [9.879, -3.955, 5.5], [6.586, -3.955, 5.5], [3.293, -3.955, 5.5], [13.172, -7.118, 5.5], [9.879, -7.118, 5.5], [6.586, -7.118, 5.5], [3.293, -0.792, 5.5], [0.0, -0.792, 5.5], [0.0, -3.955, 5.5], [11.526, -5.536, 6.255], [8.233, -5.536, 6.255], [4.94, -5.536, 6.255], [1.646, -5.536, 6.255], [11.526, -2.373, 6.255], [8.233, -2.373, 6.255], [4.94, -2.373, 6.255], [1.646, -2.373, 6.255], [14.819, -5.536, 6.255], [14.819, -8.698, 6.255], [11.526, -3.954, 7.205], [8.233, -3.954, 7.205], [4.94, -3.954, 7.205], [1.647, -3.954, 7.205], [11.526, -7.117, 7.205], [8.233, -7.117, 7.205], [4.94, -7.117, 7.205], [1.647, -0.791, 7.205], [14.819, -3.954, 7.205], [14.819, -7.117, 7.205], [13.172, -5.535, 7.985], [9.879, -5.535, 7.985], [6.586, -5.535, 7.985], [3.293, -5.535, 7.985], [13.172, -8.698, 7.985], [9.879, -2.372, 7.985], [6.586, -2.372, 7.985], [3.293, -2.372, 7.985], [0.0, -2.372, 7.985], [0.0, -5.535, 7.985], [11.532, -3.956, 9.836], [8.227, -3.956, 9.836], [4.949, -3.954, 9.868], [1.65, -3.954, 9.871], [11.521, -7.117, 9.871], [8.238, -7.117, 9.87], [4.943, -7.115, 9.872], [1.644, -0.791, 9.87], [14.811, -3.955, 9.868], [14.816, -7.115, 9.872], [13.158, -5.536, 10.627], [9.88, -5.531, 10.584], [6.602, -5.536, 10.627], [3.298, -5.535, 10.628], [13.163, -8.699, 10.62], [9.879, -2.376, 10.575], [6.597, -2.372, 10.62], [3.303, -2.372, 10.629], [-0.003, -2.372, 10.628], [-0.008, -5.535, 10.629], [13.157, -3.958, 11.604], [9.88, -3.945, 11.509], [6.603, -3.958, 11.604], [3.306, -3.954, 11.617], [13.16, -7.111, 11.626], [9.879, -7.109, 11.623], [6.599, -7.111, 11.625], [3.296, -0.791, 11.617], [-0.011, -0.791, 11.617], [-0.002, -3.954, 11.618], [11.491, -5.517, 12.354], [8.269, -5.517, 12.355], [4.955, -5.531, 12.376], [1.645, -5.535, 12.377], [11.517, -2.383, 12.333], [8.242, -2.384, 12.335], [4.958, -2.374, 12.382], [1.649, -2.372, 12.376], [14.805, -5.53, 12.376], [14.802, -8.7, 12.383], [6.993, -10.274, 14.644], [6.494, -7.123, 14.611], [3.505, -10.283, 14.628], [12.755, -10.274, 14.642], [9.879, -7.418, 14.641], [16.251, -10.282, 14.628], [13.263, -13.449, 14.61], [19.606, -10.285, 14.626], [16.619, -13.448, 14.626], [9.867, -11.374, 17.254], [8.035, -8.248, 17.714], [6.08, -11.533, 17.715], [13.652, -11.532, 17.718], [11.703, -8.25, 17.715], [17.323, -11.569, 17.682], [15.258, -8.394, 17.634], [4.479, -8.395, 17.638], [18.877, -14.732, 17.677], [8.037, -10.429, 20.506], [6.208, -7.266, 20.506], [4.378, -10.429, 20.506], [11.696, -10.429, 20.506], [9.866, -7.266, 20.506], [15.355, -10.429, 20.506], [13.526, -13.592, 20.506], [19.014, -10.429, 20.506], [17.184, -13.592, 20.506], [9.867, -11.483, 23.348], [8.037, -8.32, 23.348], [6.208, -11.483, 23.348], [13.526, -11.483, 23.348], [11.696, -8.32, 23.348], [17.184, -11.483, 23.348], [15.355, -8.32, 23.348], [4.378, -8.32, 23.348], [19.014, -14.646, 23.348]]}, "work_of_adhesion_is_capped": "The calculated work to part is larger than the metal's own work of cohesion, so the work of adhesion is the latter. The work to part is the interface's, and a margin of under about 0.1 J/m² doesn't settle which would break first.", "notes_on_the_results": {"warnings": ["The first layer's atoms have moved sideways against one another by 0.7 Å in rms, so that layer has turned or rearranged under the rest of the film, and the results are for that structure. In PET-MAD this placing takes 3.00 J/m² to part, against a median of 3.00 for all 16."]}, "run_times": ["search of a film's placings with PET-MAD (116 atoms): 48 s on 16 vCPUs (Intel Xeon).", "r²SCAN+rVV10 relaxation of a slab, 5 runs (36 to 116 atoms): 20 to 310 s each on 16 vCPUs (AMD EPYC, Intel Xeon)."]}